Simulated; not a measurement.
{"formula": "BaGaAlSe4", "space_group": "P4/nbm", "property": "Seebeck coefficient against doping and temperature", "of": {"carriers": "holes"}, "method": {"name": "Boltzmann equation at a constant relaxation time, on r²SCAN's bands with spin–orbit coupling and without rVV10", "program": "The DFT code and BoltzTraP2 26.3.1", "known_error": "In our only tests with gaps over 1 eV in r²SCAN, on three oxides and TiCoSb, whose gaps reach 2.2 eV, it fell short of all 14 measured coefficients, typically by a third. Our checks add no k-points between the lines that a note describes, so a value can occasionally be off by several times what they show, above all where many bands cross near an edge, as in a supercell."}, "notes": ["Each mass is that of one parabolic band with as many holes and the same conductivity or Seebeck coefficient.", "The values without an axis are for grains of all orientations side by side.", "While one sign of carrier conducts, the coefficient depends on how the relaxation time changes with energy, and not on its length. The second set of values has scattering in proportion to the density of states, which in doped crystals missed measurements by more, nearly always falling short, and sometimes had the wrong sign.", "Doping only moves the Fermi level in the static crystal's bands, which is crude at 10²¹ per cm³. Phonon drag and polarons are left out, and whether the crystal can be so doped or so heated isn't calculated.", "The remaining notes are on the crystal's structure and ground state.", "The gap in r²SCAN+rVV10 is typically 20 to 30% too narrow, by our tests."], "values": {"net_doping_per_cm3": [1e+18, 1e+19, 1e+20, 1e+21], "seebeck_coefficient_microvolt_per_K": {"300 K": [523, 331, 176, 62], "600 K": [657, 460, 270, 101], "900 K": [711, 513, 318, 132]}, "seebeck_coefficient_with_scattering_by_density_of_states_microvolt_per_K": {"300 K": [414, 224, 85, 33], "600 K": [551, 355, 177, 54], "900 K": [626, 428, 238, 77]}, "seebeck_coefficient_by_axis_microvolt_per_K": {"a": {"300 K": [510, 319, 168, 60], "600 K": [649, 452, 264, 98], "900 K": [706, 508, 312, 129]}, "c": {"300 K": [553, 360, 193, 64], "600 K": [672, 474, 282, 106], "900 K": [721, 523, 326, 137]}}, "conductivity_over_relaxation_time_1e18_per_ohm_m_s": {"300 K": [0.025, 0.24, 2.2, 20], "600 K": [0.021, 0.21, 2.0, 18], "900 K": [0.018, 0.18, 1.7, 15]}, "conductivity_over_relaxation_time_by_axis_1e18_per_ohm_m_s": {"a": {"300 K": [0.027, 0.26, 2.2, 19], "600 K": [0.021, 0.2, 2.0, 16], "900 K": [0.017, 0.17, 1.6, 13]}, "c": {"300 K": [0.022, 0.22, 2.2, 23], "600 K": [0.022, 0.22, 2.2, 20], "900 K": [0.02, 0.2, 1.9, 17]}}, "fermi_level_below_the_valence_band_top_eV": {"300 K": [-0.08, -0.02, 0.06, 0.2], "600 K": [-0.24, -0.12, 0.0, 0.18], "900 K": [-0.44, -0.26, -0.07, 0.15]}, "conductivity_mass_in_electron_masses": {"300 K": [1.1, 1.2, 1.3, 1.4], "600 K": [1.3, 1.3, 1.4, 1.6], "900 K": [1.6, 1.6, 1.6, 1.9]}, "seebeck_mass_in_electron_masses": {"300 K": [1.3, 1.3, 1.7, 2.1], "600 K": [1.8, 1.8, 1.9, 1.8], "900 K": [1.8, 1.8, 1.8, 1.7]}, "highest_power_factor_over_relaxation_time_1e10_W_per_m_K2_s": {"300 K": 9.6, "600 K": 22, "900 K": 28}, "doping_at_that_power_factor_per_cm3": {"300 K": 5e+20, "600 K": 5e+20, "900 K": 6e+20}, "seebeck_coefficient_at_that_power_factor_microvolt_per_K": {"300 K": 99, "600 K": 153, "900 K": 177}, "with_a_coefficient_of_at_least_100_microvolt_per_K": {"highest_power_factor_over_relaxation_time_1e10_W_per_m_K2_s": {"300 K": 9.6}, "doping_at_that_power_factor_per_cm3": {"300 K": 4e+20}, "seebeck_coefficient_at_that_power_factor_microvolt_per_K": {"300 K": 101}}, "gap_of_these_bands_eV": 2.24}, "structure": {"origin_choice": 2, "cell": {"a": 8.032, "c": 6.203}, "sites": [["Ba", "2a", 0.25, 0.25, 0], ["Ga", "2d", 0.75, 0.25, 0.5], ["Al", "2c", 0.75, 0.25, 0], ["Se", "8m", 0.0876, 0.9124, 0.2482]], "relaxed_in": "r²SCAN+rVV10", "starting_structure": "a calculated one, made by putting other elements into a structure from the Materials Project or the Crystallography Open Database and relaxing it with the learned potential PET-OMat"}, "ground_state": {"method": "r²SCAN+rVV10", "program": "dft", "energy_above_hull_meV_per_atom": 6, "magnetic_order": "none"}, "notes_on_the_results": {"notes": ["The bands have a gap of 2.24 eV, against a gap of 2.38 eV without spin–orbit coupling.", "Within 0.3 eV of their top, the valence bands have maxima at Γ (one valley), at Γ (one valley, 0.08 eV lower) and at M (one valley, 0.19 eV lower). Valleys with a barrier of under 15 meV between them count as one. Where two bands cross, the interpolation can make the crossing look like a valley.", "The sums count the calculated bands' states within 1.2 eV of the band edges, with BoltzTraP2's limit on the Fermi function's argument (fd._FD_XMAX) set to 60. For the second set, our script finds the mean squared velocity at each energy in bins of 0.005 meV, on up to eight randomly shifted k-meshes.", "BoltzTraP2 interpolated the bands from 282 k-points that symmetry leaves distinct, and misses further points near the edges by about 1 meV. The crystal's lattice planes lie up to 8.0 Å apart, so each k-point near a band edge was put on a line of 16 across the zone, at right angles to those planes. As a check, the sums were repeated with lines of half as many, with other random shifts. That changes the given tables of Seebeck coefficients and conductivities by 3% or less, with a coefficient's size taken as at least 86 μV/K and at most 500.", "The highest power factor is sought among the dopings of 10¹⁷ to 10²¹ per cm³ that give the coefficient the carriers' own sign, and leave the Fermi level within 0.5 eV of the gap. At 300 K its coefficient is under 100 μV/K in size, so the carriers' own conduction of heat would leave a poor thermoelectric."]}, "run_times": {"this_property": ["r²SCAN single point, 2 runs (14 atoms): 12 s (24 k-points) and 20 s (96 k-points) on 4 vCPUs (AMD EPYC).", "r²SCAN single point with band energies (14 atoms, 24 k-points, bands at 59 k-points): 14 s on 16 vCPUs (AMD EPYC).", "r²SCAN single point with band energies (14 atoms, 24 k-points, bands at 20 k-points): 18 s on 4 vCPUs (AMD EPYC).", "r²SCAN+SOC single point with band energies, 3 runs (14 atoms, 24 k-points): from 12 s (bands at 18 k-points) to 30 s (bands at 41 k-points) on 16 vCPUs (AMD EPYC), summing to 70 s.", "r²SCAN+SOC single point with band energies (14 atoms, 24 k-points, bands at 192 k-points): 4.4 min on 16 vCPUs (Intel Xeon).", "BoltzTraP2, band interpolation and Boltzmann transport, 2 runs (14 atoms, 12 bands): 11 s (205 irreducible k-points) and 14 s (282 irreducible k-points) on 4 vCPUs (AMD EPYC).", "BoltzTraP2, band interpolation and search for valleys (14 atoms, 12 bands, 96 irreducible k-points): 3 s on 4 vCPUs (AMD EPYC).", "Together these used 98 vCPU-minutes."]}}